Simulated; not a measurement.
{"formula": "Ba2ZnWO6", "space_group": "Fm-3m", "property": "cell", "units": {"volume": "Å³ per atom", "a": "Å"}, "notes": ["A calculated cell leaves out zero-point and thermal expansion, unless its method names them.", "The starting structure is a calculated one from the Materials Project, with 10 atoms in the primitive cell.", "The ground states with a U are in PBE+U (U = 6.2 eV on W).", "A method without structure_from relaxed the crystal itself. Its time sums all of its runs on this crystal, with any search of magnetic orders. A method with structure_from starts from that ground state, whose runs its time leaves out, and so does one with relaxed_again_from, which then relaxes the crystal by its own method. Runs on elements and free atoms, which many crystals share, are mostly left out too. Machines differ, so like runs' times can differ severalfold. K-points are counted before symmetry."], "calculated": {"the local density approximation": [{"method": "LDA", "program": "our DFT code", "values": {"volume": 12.78, "a": 7.996}, "vCPU_hours": 0.044, "longest_run": "Our DFT code, LDA relaxation (10 atoms, 4×4×4 k-mesh, 5 steps): 16 s on 4 vCPUs (Intel Xeon)"}], "GGAs": [{"method": "AM05", "program": "VASP 6.6.1", "values": {"volume": 13.28, "a": 8.098}}, {"method": "BLYP", "program": "our DFT code", "values": {"volume": 14.32, "a": 8.304}, "vCPU_hours": 0.036, "longest_run": "Our DFT code, BLYP relaxation (10 atoms, 4×4×4 k-mesh, 8 steps): 13 s on 4 vCPUs (Intel Xeon)"}, {"method": "PBE", "program": "VASP 6.6.1", "values": {"volume": 13.78, "a": 8.2}}, {"method": "PBE", "program": "our DFT code", "values": {"volume": 13.77, "a": 8.198}, "vCPU_hours": 0.032, "longest_run": "Our DFT code, PBE relaxation (10 atoms, 4×4×4 k-mesh, 5 steps): 7 s on 4 vCPUs (Intel Xeon)"}, {"method": "PBEsol", "program": "our DFT code", "values": {"volume": 13.19, "a": 8.079}, "vCPU_hours": 0.041, "longest_run": "Our DFT code, PBEsol single point (10 atoms, 4×4×4 k-mesh, spin-polarised): 10 s on 4 vCPUs (Intel Xeon)"}, {"method": "PBEsol", "program": "VASP 6.6.1", "values": {"volume": 13.2, "a": 8.083}}, {"method": "revPBE", "program": "our DFT code", "values": {"volume": 14.1, "a": 8.262}, "vCPU_hours": 0.039, "longest_run": "Our DFT code, revPBE single point (10 atoms, 4×4×4 k-mesh, spin-polarised): 10 s on 4 vCPUs (Intel Xeon)"}, {"method": "RPBE", "program": "our DFT code", "values": {"volume": 14.23, "a": 8.288}, "vCPU_hours": 0.033, "longest_run": "Our DFT code, RPBE single point (10 atoms, 4×4×4 k-mesh, spin-polarised): 11 s on 4 vCPUs (Intel Xeon)"}], "GGAs with dispersion forces": [{"method": "BEEF-vdW", "program": "VASP 6.6.1", "values": {"volume": 13.93, "a": 8.229}}, {"method": "optB86b-vdW", "program": "VASP 6.6.1", "values": {"volume": 13.43, "a": 8.129}}, {"method": "optB88-vdW", "program": "VASP 6.6.1", "values": {"volume": 13.6, "a": 8.164}}, {"method": "PBE+D3", "program": "our DFT code", "values": {"volume": 13.48, "a": 8.14}, "vCPU_hours": 0.031, "longest_run": "Our DFT code, PBE+D3 relaxation (10 atoms, 4×4×4 k-mesh, 4 steps): 6 s on 4 vCPUs (Intel Xeon)"}, {"method": "rev-vdW-DF2", "program": "VASP 6.6.1", "values": {"volume": 13.47, "a": 8.137}}, {"method": "revPBE+D3", "program": "our DFT code", "values": {"volume": 13.54, "a": 8.151}, "vCPU_hours": 0.039, "longest_run": "Our DFT code, revPBE+D3 relaxation (10 atoms, 4×4×4 k-mesh, 4 steps): 16 s on 4 vCPUs (Intel Xeon)"}, {"method": "rVV10", "program": "VASP 6.6.1", "values": {"volume": 13.89, "a": 8.22}}, {"method": "vdW-DF-cx", "program": "VASP 6.6.1", "values": {"volume": 13.27, "a": 8.097}}, {"method": "vdW-DF2", "program": "VASP 6.6.1", "values": {"volume": 14.56, "a": 8.35}}, {"method": "vdW-DF3-opt2", "program": "VASP 6.6.1", "values": {"volume": 13.4, "a": 8.124}}], "meta-GGAs": [{"method": "LAK", "program": "VASP 6.6.1", "values": {"volume": 13.79, "a": 8.201}}, {"method": "MS2", "program": "VASP 6.6.1", "values": {"volume": 13.3, "a": 8.103}}, {"method": "revTPSS", "program": "VASP 6.6.1", "values": {"volume": 13.41, "a": 8.125}}, {"method": "r²SCAN", "program": "our DFT code", "values": {"volume": 13.42, "a": 8.126}, "vCPU_hours": 0.048, "longest_run": "Our DFT code, r²SCAN single point (10 atoms, 4×4×4 k-mesh, spin-polarised): 14 s on 4 vCPUs (Intel Xeon)"}, {"method": "r²SCAN", "program": "VASP 6.6.1", "values": {"volume": 13.43, "a": 8.129}}, {"method": "r²SCAN", "program": "ABINIT 10.8.3", "values": {"volume": 13.51, "a": 8.146}}, {"method": "r²SCAN+D3", "program": "our DFT code", "values": {"volume": 13.29, "a": 8.1}, "vCPU_hours": 0.052, "longest_run": "Our DFT code, r²SCAN+D3 single point (10 atoms, 4×4×4 k-mesh, spin-polarised): 9 s on 4 vCPUs (Intel Xeon)"}, {"method": "r²SCAN+D4", "program": "our DFT code", "values": {"volume": 13.32, "a": 8.107}, "vCPU_hours": 0.036, "longest_run": "Our DFT code, r²SCAN+D4 single point (10 atoms, 4×4×4 k-mesh, spin-polarised): 9 s on 4 vCPUs (Intel Xeon)"}, {"method": "r²SCAN+rVV10", "program": "our DFT code", "values": {"volume": 13.26, "a": 8.095}, "vCPU_hours": 0.09, "longest_run": "Our DFT code, r²SCAN+rVV10 relaxation (10 atoms, 4×4×4 k-mesh, 5 steps): 37 s on 4 vCPUs (Intel Xeon)"}, {"method": "SCAN", "program": "VASP 6.6.1", "values": {"volume": 13.34, "a": 8.11}}], "functionals with a Hubbard U": [{"method": "PBE+U", "program": "our DFT code", "values": {"volume": 13.8, "a": 8.203}, "vCPU_hours": 0.052, "longest_run": "Our DFT code, PBE+U relaxation (10 atoms, 4×4×4 k-mesh, 5 steps): 21 s on 4 vCPUs (Intel Xeon)"}], "hybrid functionals": [{"method": "B3LYP", "program": "our DFT code", "values": {"volume": 13.86, "a": 8.214}, "vCPU_hours": 0.32, "longest_run": "Our DFT code, B3LYP single point with band energies (10 atoms, 4×4×4 k-mesh, bands at 1 k-point): 37 s on 16 vCPUs (AMD EPYC)"}, {"method": "HSE06", "program": "our DFT code", "values": {"volume": 13.4, "a": 8.123}, "vCPU_hours": 0.31, "longest_run": "Our DFT code, HSE06 single point with band energies (10 atoms, 4×4×4 k-mesh, bands at 1 k-point): 23 s on 16 vCPUs (Intel Xeon)"}, {"method": "HSE06", "program": "VASP 6.6.1", "values": {"volume": 13.39, "a": 8.12}}, {"method": "HSE06+D3", "program": "our DFT code", "values": {"volume": 13.01, "a": 8.044}, "vCPU_hours": 0.32, "longest_run": "Our DFT code, r²SCAN+rVV10 relaxation (10 atoms, 4×4×4 k-mesh, 5 steps): 37 s on 4 vCPUs (Intel Xeon)"}, {"method": "HSEsol", "program": "our DFT code", "values": {"volume": 13.01, "a": 8.043}, "vCPU_hours": 0.24, "longest_run": "Our DFT code, HSEsol relaxation (10 atoms, 3×3×3 k-mesh, 4 steps): 31 s on 16 vCPUs (AMD EPYC)"}, {"method": "PBE0", "program": "our DFT code", "values": {"volume": 13.39, "a": 8.121}, "vCPU_hours": 0.22, "longest_run": "Our DFT code, PBE0 relaxation (10 atoms, 3×3×3 k-mesh, 4 steps): 27 s on 16 vCPUs (Intel Xeon)"}, {"method": "r²SCAN0", "program": "our DFT code", "values": {"volume": 13.21, "a": 8.084}, "vCPU_hours": 0.41, "longest_run": "Our DFT code, r²SCAN0 relaxation (10 atoms, 3×3×3 k-mesh, 4 steps): 65 s on 16 vCPUs (AMD EPYC)"}, {"method": "r²SCANh", "program": "our DFT code", "values": {"volume": 13.33, "a": 8.109}, "vCPU_hours": 0.26, "longest_run": "Our DFT code, r²SCANh single point with band energies (10 atoms, 4×4×4 k-mesh, bands at 1 k-point): 27 s on 16 vCPUs (AMD EPYC)"}]}, "without_a_value": [{"methods": ["r²SCAN-L in VASP"], "why": "Our set-up doesn't run it."}, {"methods": ["OFR2 in VASP"], "why": "Our set-up doesn't run it."}]}